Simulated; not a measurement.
{"formula": "Li5VO4", "space_group": "P-1", "property": "orbital make-up of the electronic states", "method": {"name": "r²SCAN+U (U = 1 eV on V), with Löwdin's projections of the states", "program": "our DFT code", "known_error": "In our tests on eleven compounds of Cr to Ni, VASP's U, which acts on other orbitals than our DFT code's, gave the d states 1 to 9 points more of the valence edge, in one made the lowest empty state another band's, and moved the d states' centre up by up to 0.4 eV and the anion's p down by up to 0.6 in the five where those were compared, while another choice of orbitals often changes a share by 10 to 60% of itself."}, "notes": ["Our DFT code projects the states on free atoms' orbitals, made orthogonal by Löwdin's method, and our own script averages over energy, so counts and shares are approximate.", "A shell's centre is the mean energy of the middle 80% of its filled states, over all its element's atoms, and its marks are the means around their 10% and 90% points. Its count includes its share of the bonds, so a formally empty shell has one too.", "What a shell has below the lowest energy that is counted, as in the 2s bands of N, O and F, is left out, so its count can be short.", "Energies are from the valence-band top, and states are counted down to −12 eV. A shell may have gaps between its marks, so its centre is a mean and needn't be a level. Weight in a distant band can pull a mark far out, and the centre too.", "The U lowers the filled states of the shell that it acts on and raises the empty ones, so these figures depend on its size.", "The shares of the highest filled and the lowest empty state are means over any states that are degenerate with them. Those within 0.3 eV can differ, since a flatter band nearby can outweigh that state.", "The rest of the states lies in shells that aren't named, such as most elements' outer s, or in no orbital, as between the atoms. Most metals' empty p shells aren't projected on, so their neighbours' counts and shares take in part of that weight.", "The remaining notes are on the crystal's structure and ground state.", "In our tests on oxides, the gap in r²SCAN with a U missed measured ones by 0.5 eV on average, and was about as often too wide as too narrow.", "r²SCAN+U can choose the wrong magnetic order, or give one to a crystal that really has none.", "With a U, an order of the d orbitals can distort a crystal far more than it really does."], "caution": "The crystal's structure or ground state is in some doubt; see the notes after the results.", "structure": {"cell": {"a": 3.106, "b": 5.05, "c": 5.261, "alpha": 88.12, "beta": 88.49, "gamma": 88.94}, "sites": [["Li", "1a", 0, 0, 0], ["Li", "2i", 0.0057, 0.6224, 0.6753], ["Li", "2i", 0.4966, 0.6575, 0.1522], ["V", "1f", 0.5, 0, 0.5], ["O", "2i", 0.0128, 0.225, 0.6595], ["O", "2i", 0.4962, 0.7554, 0.8101]], "relaxed_in": "r²SCAN+U (U = 1 eV on V)", "starting_structure": "a calculated one from the Open Quantum Materials Database"}, "values": {"filled_shells": {"V 3d": {"electrons_per_atom": 3.2, "centre_eV": -2.28, "lower_mark_eV": -5.0, "upper_mark_eV": 0.0}, "O 2p": {"electrons_per_atom": 5.3, "centre_eV": -3.54, "lower_mark_eV": -5.0, "upper_mark_eV": -2.3}}, "shares_within_0.3_eV_of_the_valence_band_top_percent": {"V 3d": 72, "O 2p": 26, "the rest": 3}, "shares_within_0.3_eV_of_the_conduction_band_bottom_percent": {"V 3d": 83, "O 2p": 14, "the rest": 2}, "shares_of_the_highest_filled_state_percent": {"V 3d": 72, "O 2p": 26, "the rest": 2}, "shares_of_the_lowest_empty_state_percent": {"V 3d": 84, "O 2p": 14, "the rest": 2}}, "ground_state": {"method": "r²SCAN+U", "program": "our DFT code", "energy_above_hull_meV_per_atom": 29, "magnetic_order": "antiferromagnetic"}, "notes_on_the_results": {"notes": ["The remaining notes are on the crystal's structure and ground state.", "The crystal's relaxation began in space group P2/m with 10 atoms in the primitive cell, and didn't keep that symmetry.", "The electrons with a U may settle in several states, and this is the lowest that a search found in this cell."]}, "run_times": {"this_property": ["Our DFT code, r²SCAN+U single point with density of states (20 atoms, 100 k-points, 1,089-point k-mesh for the density of states, spin-polarised): 29 s on 16 vCPUs (AMD EPYC)."]}}